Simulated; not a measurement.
{"formula": "NaCu2HfCl8", "space_group": "P-1", "property": "Bader charges", "method": {"name": "r²SCAN+U+rVV10 (U = 3 eV on Cu), with Bader's analysis of the density", "program": "our DFT code", "known_error": "In our tests on over 100 crystals, our DFT code's and VASP's mean charges of an element differed by 0.01 e in the median, and by about 0.3 e at most, in perchlorates, where our DFT code's match a calculation with all the electrons."}, "notes": ["Sites are numbered by element in the order of the structure's list, and are given only where an element's atoms differ by 0.05 e or more.", "A Bader charge is not an oxidation state: in a salt it's usually smaller, and in an alloy it also counts how the atoms share the space.", "Our own script averages the atoms' charges, and gives any maximum of the density on a bond between two like atoms of a non-metal or metalloid to those atoms.", "The values leave out spin–orbit coupling.", "The remaining notes are on the crystal's structure and ground state.", "In our tests on five chlorides and bromides, the gap in r²SCAN with a U was up to 1.5 eV too narrow.", "r²SCAN+U+rVV10 can choose the wrong magnetic order, or give one to a crystal that really has none."], "caution": "The crystal's structure or ground state is in some doubt; see the notes after the results.", "structure": {"cell": {"a": 6.317, "b": 6.555, "c": 7.524, "alpha": 84.95, "beta": 92.46, "gamma": 66.67}, "sites": [["Na", "1a", 0, 0, 0], ["Cu", "2i", 0.0708, 0.4777, 0.1998], ["Hf", "1b", 0, 0, 0.5], ["Cl", "2i", 0.2223, 0.2364, 0.4578], ["Cl", "2i", 0.2355, 0.2738, 0.9721], ["Cl", "2i", 0.2462, 0.7398, 0.2998], ["Cl", "2i", 0.2677, 0.7785, 0.7515]], "relaxed_in": "r²SCAN+U+rVV10 (U = 3 eV on Cu)", "starting_structure": "a calculated one from the Alexandria database"}, "values": {"mean_charges_e": {"Na": 0.87, "Cu": 0.83, "Hf": 2.5, "Cl": -0.63}, "charges_of_unlike_sites_e": {"Cl1": -0.62, "Cl2": -0.56, "Cl3": -0.67, "Cl4": -0.67}, "mean_basin_volumes_Å3": {"Na": 8.6, "Cu": 13.2, "Hf": 11.4, "Cl": 29.6}}, "ground_state": {"method": "r²SCAN+U+rVV10", "program": "our DFT code", "energy_above_hull_meV_per_atom": 34, "magnetic_order": "antiferromagnetic", "kind_of_order_is_decided_in_this_method": false}, "notes_on_the_results": {"notes": ["The remaining notes are on the crystal's structure and ground state.", "The crystal's relaxation moved far from the starting structure.", "The magnetic order is undecided, since the lowest states are too close to rank with confidence.", "The gap depends on the order: in r²SCAN+U+rVV10 and on the same k-points, another state, with a net moment of 1.0 μB per formula unit, has a gap that is 0.12 eV narrower."]}, "run_times": {"this_property": ["Our DFT code, r²SCAN+U+rVV10 single point with Bader charges (24 atoms, 72 k-points, spin-polarised): 93 s on 16 vCPUs (Intel Xeon)."]}}